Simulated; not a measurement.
{"formula": "PdF2", "space_group": "Pa-3", "property": "phonon spectrum", "method": {"name": "harmonic phonons by finite displacements in r²SCAN", "program": "The DFT code for the forces and phonopy 4.13 for the interpolation, with our own scripts for the force constants and sums", "known_error": "In our tests of r²SCAN on magnetic insulators, mostly with a U, the highest optical frequency at Γ, without any longitudinal shift, was typically 1% from the measured one and at worst 35% (17 crystals), and the entropy, which lacks the spins' part, up to 22% too low (4)."}, "notes": ["The force constants are from frozen waves at 8 distinct wavevectors, on a superlattice that is at least 10 Å across.", "Its magnetic state has less symmetry than its space group, as has any distortion that comes with it, which can split modes, and where it makes two kinds of one named point, the softer is listed.", "The LO–TO splitting is from Born charges and ε∞ found by perturbation theory with PBEsol+U, on the crystal as relaxed in PBEsol+U, with a U of 3.5 eV on Pd, so the longitudinal modes and the highest frequency are less sure than the rest.", "The optical frequencies at Γ are without the shift of the longitudinal modes.", "The sums over the modes are given whether or not the crystal survives to each temperature, and leave out anharmonicity, thermal expansion and the spins' part.", "An instability between the calculated wavevectors could be missed, as could a weak one to a uniform strain.", "The Debye temperature is that of a Debye spectrum with the same mean frequency, and can lie far from the usual one, which rests on the sound waves.", "The dispersion's lines are in the reciprocal axes of the conventional cell, and run from Γ up to the wave that doubles the primitive cell. A point with * is interpolated, which is least sure for the lowest branches, and can make a real mode imaginary. At ζ = 0 the longitudinal modes have their shift for that direction. The moments make some equivalent directions unlike. Each line is only one of those, and its indices don't say which.", "The remaining notes are on the crystal's structure and ground state.", "The measured crystal that matches it was made under high pressure, and may be only metastable at normal pressure.", "r²SCAN can choose the wrong magnetic order, or give one to a crystal that really has none."], "caution": "The crystal's structure or ground state is in some doubt; see the notes after the results.", "values": {"has_imaginary_modes": false, "highest_frequency_cm-1": 455, "optical_frequencies_at_gamma_cm-1": [110, 111, 115, 125, 129, 137, 159, 181, 187, 188, 189, 190, 194, 213, 214, 218, 226, 294, 318, 319, 324, 330, 332, 346, 350, 364, 375, 380, 381, 384, 385, 385, 386], "highest_longitudinal_frequency_at_gamma_cm-1": 455, "frequencies_at_zone_boundary_cm-1": {"X": [73, 73, 80, 80, 123, 123, 137, 137, 151, 151, 173, 173, 174, 174, 180, 180, 202, 202, 221, 221, 312, 312, 336, 336, 337, 337, 355, 355, 357, 357, 360, 360, 404, 404, 418, 418], "M": [88, 88, 88, 88, 125, 125, 125, 125, 150, 150, 150, 150, 176, 176, 176, 176, 226, 226, 226, 226, 329, 329, 329, 329, 342, 342, 342, 342, 360, 360, 360, 360, 407, 407, 407, 407], "R": [92, 92, 92, 92, 100, 100, 100, 100, 136, 136, 136, 136, 188, 188, 188, 188, 249, 249, 249, 249, 314, 314, 314, 314, 349, 349, 349, 349, 378, 378, 378, 378, 382, 382, 382, 382]}, "dispersion_cm-1": {"(ζ, 0, 0)": {"ζ = 0": [0, 0, 0, 110, 111, 115, 125, 129, 137, 159, 186, 187, 188, 189, 190, 194, 213, 214, 218, 226, 294, 318, 319, 324, 332, 346, 350, 359, 364, 375, 380, 384, 385, 385, 386, 437], "ζ = 1/4*": [41, 42, 72, 102, 111, 112, 122, 134, 144, 154, 178, 179, 185, 185, 195, 201, 205, 208, 214, 218, 304, 325, 325, 327, 335, 343, 348, 355, 356, 368, 373, 377, 391, 394, 398, 429], "ζ = 1/2": [76, 76, 80, 80, 122, 122, 132, 132, 152, 152, 175, 175, 177, 177, 186, 186, 203, 203, 218, 218, 318, 318, 334, 334, 346, 346, 347, 347, 350, 350, 372, 372, 399, 399, 412, 412]}, "(ζ, ζ, 0)": {"ζ = 0": [0, 0, 0, 110, 111, 115, 125, 129, 137, 159, 182, 188, 189, 190, 191, 194, 213, 214, 218, 226, 294, 318, 319, 324, 332, 341, 346, 354, 364, 375, 380, 384, 385, 385, 386, 447], "ζ = 1/4*": [45, 60, 99, 104, 112, 115, 118, 135, 142, 146, 166, 168, 182, 184, 188, 190, 208, 214, 221, 227, 308, 325, 329, 334, 335, 337, 344, 350, 353, 363, 370, 375, 396, 397, 403, 427], "ζ = 1/2": [91, 91, 91, 91, 122, 122, 122, 122, 145, 145, 145, 145, 175, 175, 175, 175, 230, 230, 230, 230, 330, 330, 330, 330, 335, 335, 335, 335, 364, 364, 364, 364, 405, 405, 405, 405]}, "(ζ, ζ, ζ)": {"ζ = 0": [0, 0, 0, 110, 111, 115, 125, 129, 137, 159, 182, 187, 189, 190, 193, 194, 213, 214, 218, 226, 294, 318, 319, 324, 332, 335, 350, 363, 364, 375, 380, 384, 385, 385, 386, 442], "ζ = 1/4*": [59, 61, 96, 106, 109, 124, 132, 134, 135, 139, 158, 160, 174, 176, 179, 194, 216, 224, 225, 236, 311, 321, 327, 332, 338, 341, 346, 351, 354, 363, 371, 378, 394, 399, 401, 415], "ζ = 1/2": [92, 92, 92, 92, 100, 100, 100, 100, 136, 136, 136, 136, 188, 188, 188, 188, 249, 249, 249, 249, 314, 314, 314, 314, 349, 349, 349, 349, 378, 378, 378, 378, 382, 382, 382, 382]}}, "density_of_states": {"bin_width_cm-1": 25, "percent_of_modes": [0, 1, 2, 7, 8, 9, 9, 8, 6, 5, 0, 0, 6, 14, 11, 7, 5, 0, 0]}, "mean_frequency_cm-1": 244, "mean_frequency_by_element_cm-1": {"Pd": 163, "F": 284}, "debye_temperature_of_the_mean_frequency_K": 468, "widest_gap_cm-1": 45, "branch_groups": [{"branches": 20, "range_cm-1": [0, 249], "kinetic_energy_percent": {"Pd": 53, "F": 47}}, {"branches": 16, "range_cm-1": [294, 455], "kinetic_energy_percent": {"F": 91}}], "zero_point_energy_meV_per_atom": 45.3, "vibrational_free_energy_meV_per_atom": {"50 K": 45, "100 K": 43, "200 K": 30, "298 K": 8, "600 K": -101, "1000 K": -303}, "vibrational_entropy_J_per_K_mol_atoms": {"50 K": 1.8, "100 K": 7.0, "200 K": 17.6, "298 K": 25.8, "600 K": 42.0, "1000 K": 54.5}, "isochoric_heat_capacity_J_per_K_mol_atoms": {"50 K": 4.2, "100 K": 11.1, "200 K": 19.0, "298 K": 21.9, "600 K": 24.1, "1000 K": 24.6}, "isochoric_specific_heat_at_298_K_J_per_g_K": 0.454, "mean_on_site_force_constant_N_per_m": {"Pd": 214, "F": 102}, "rms_displacement_along_one_axis_at_298_K_Å": {"Pd": 0.078, "F": 0.104}, "rms_displacement_along_one_axis_at_0_K_Å": {"Pd": 0.036, "F": 0.062}}, "structure": {"cell": {"a": 5.331}, "sites": [["Pd", "4a", 0, 0, 0], ["F", "8c", 0.3432, 0.3432, 0.3432]], "relaxed_in": "r²SCAN", "starting_structure": "a measured one from the Crystallography Open Database"}, "ground_state": {"method": "r²SCAN", "program": "dft", "energy_above_hull_meV_per_atom": 0, "magnetic_order": "antiferromagnetic"}, "notes_on_the_results": {"notes": ["The zone's boundary is listed only where a wave doubles the cell. The softest mode there has 71% of its kinetic energy on Pd and 29% on F, and moves the atoms mostly across the wavevector.", "The forces are those of its calculated antiferromagnetic order at 0 K.", "The remaining notes are on the crystal's structure and ground state.", "In its magnetic order, a distortion strains the crystal by up to 1.8% and shifts atoms by up to 0.03 Å, which is averaged out in the structure that is given.", "Without a U, the gap in r²SCAN of a compound with moments on an open d shell can be several times too narrow."]}, "run_times": {"this_property": ["r²SCAN single point, 49 runs (spin-polarised): from 18 s (12 atoms, 192 k-points) to 69 s (24 atoms, 96 k-points) on 16 vCPUs, summing to 32 min.", "PBEsol+U single point, 2 runs (12 atoms, spin-polarised): 11 s (54 k-points) and 30 s (250 k-points) on 4 vCPUs (AMD EPYC).", "PBEsol+U relaxation (12 atoms, 54 k-points, spin-polarised, 5 steps): 15 s on 4 vCPUs (AMD EPYC).", "PBEsol+U single point with band energies, 3 runs (12 atoms, 250 k-points, spin-polarised): from 11 s (bands at 23 k-points) to 17 s (bands at 130 k-points) on 16 vCPUs (AMD EPYC), summing to 39 s.", "PBEsol+U single point with band energies (12 atoms, 250 k-points, bands at 11 k-points, spin-polarised): 27 s on 4 vCPUs (AMD EPYC).", "PBEsol+U DFPT permittivity and Born charges with their ground state (12 atoms, 96 k-points, 384-point k-mesh for the field's response in a reduced basis, spin-polarised): 2.0 min on 16 vCPUs (AMD EPYC).", "phonopy, phonon spectrum and thermal properties from given force constants (12 atoms): 6 s on 4 vCPUs (Intel Xeon).", "phonopy, phonon density of states from given force constants (12 atoms): 3 s on 4 vCPUs (Intel Xeon).", "phonopy, phonon dispersion from given force constants (12 atoms): 2 s on 4 vCPUs (Intel Xeon).", "Together these used 9.4 vCPU-hours."]}}